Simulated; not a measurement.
{"formula": "V2O5", "space_group": "Pmmn", "property": "Bader charges", "method": {"name": "r²SCAN+rVV10, with Bader's analysis of the density", "program": "our DFT code", "known_error": "In our tests on over 100 crystals, our DFT code's and VASP's mean charges of an element differed by 0.01 e in the median, and by about 0.3 e at most, in perchlorates, where our DFT code's match a calculation with all the electrons."}, "notes": ["Sites are numbered by element in the order of the structure's list, and are given only where an element's atoms differ by 0.05 e or more.", "A Bader charge is not an oxidation state: in a salt it's usually smaller, and in an alloy it also counts how the atoms share the space.", "Our own script averages the atoms' charges, and gives any maximum of the density on a bond between two like atoms of a non-metal or metalloid to those atoms.", "The remaining notes are on the crystal's structure and ground state.", "A real form can lie above another if it is made at high pressure or temperature. DFT can also misrank two forms, as r²SCAN puts rutile above anatase, and hcp Co above bcc.", "In our tests on thirteen oxides of pentavalent V, the gap in r²SCAN was from 13% narrower than the measured one to 30% wider, and more often wider."], "caution": "The crystal's structure or ground state is in some doubt; see the notes after the results.", "values": {"mean_charges_e": {"V": 2.32, "O": -0.93}, "charges_of_unlike_sites_e": {"O1": -0.97, "O2": -0.74, "O3": -1.09}, "mean_basin_volumes_Å3": {"V": 6.8, "O": 14.2}}, "structure": {"origin_choice": 2, "cell": {"a": 3.535, "b": 11.564, "c": 4.222}, "sites": [["V", "4e", 0.25, 0.1018, 0.1118], ["O", "2a", 0.25, 0.25, 0.0064], ["O", "4e", 0.25, 0.1032, 0.4852], ["O", "4e", 0.25, 0.5687, 0.9962]], "relaxed_in": "r²SCAN+rVV10", "starting_structure": "a calculated one from the Materials Project"}, "ground_state": {"method": "r²SCAN+rVV10", "program": "our DFT code", "energy_above_hull_meV_per_atom": 13, "magnetic_order": "none"}, "notes_on_the_results": {"notes": ["The remaining notes are on the crystal's structure and ground state.", "The crystal's relaxation began in space group Pnma with 28 atoms in the primitive cell, and ended within 0.03 Å of the higher symmetry of space group Pmmn.", "The crystal lies 13 meV per atom above another structure of this formula, one from our own calculations in space group P4/n."]}, "run_times": {"this_property": ["Our DFT code, r²SCAN+rVV10 single point with Bader charges (14 atoms, 224 k-points): 17 s on 4 vCPUs (AMD EPYC)."]}}